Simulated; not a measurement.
{"formula": "Y2Co3Al14", "space_group": "P6_3/mmc", "property": "orbital make-up of the electronic states", "method": {"name": "r²SCAN, with Löwdin's projections of the states", "program": "our DFT code", "known_error": "In our tests on 61 crystals, our DFT code and VASP agreed within 0.05 eV on a centre and 1 point on a share nine times in ten, but another choice of orbitals often changes a share by 10 to 60% of itself, and typically moves a centre by 0.1 eV, or by 0.3 for an early metal's d and 0.7 for a metal's p."}, "notes": ["Our DFT code projects the states on free atoms' orbitals, made orthogonal by Löwdin's method, and our own script averages over energy, so counts and shares are approximate.", "A shell's centre is the mean energy of the middle 80% of its filled states, over all its element's atoms, and its marks are the means around their 10% and 90% points. Its count includes its share of the bonds, so a formally empty shell has one too.", "Energies are from the Fermi level, and states are counted down to −12 eV, or −17 for Y 4d and Al 3p. A shell may have gaps between its marks, so its centre is a mean and needn't be a level. Weight in a distant band can pull a mark far out, and the centre too.", "Densities of states are of both spins, and are converged to about 5%, except beside narrow peaks and in dips. Those at the Fermi level are averaged over about 0.1 eV, so beside a steep edge they take in its tail.", "The rest of the states lies in shells that aren't named, such as most elements' outer s, or in no orbital, as between the atoms. Most metals' empty p shells aren't projected on, so their neighbours' counts and shares take in part of that weight.", "The d shell of Y is wide enough to take in part of the neighbours' states, so its weight in the filled states and at the Fermi level can be too high."], "structure": {"cell": {"a": 8.847, "c": 8.708}, "sites": [["Y", "2b", 0, 0, 0.25], ["Y", "2c", "1/3", "2/3", 0.25], ["Co", "6g", 0.5, 0, 0], ["Al", "4f", "1/3", "2/3", 0.5967], ["Al", "12j", 0.3736, 0.0347, 0.25], ["Al", "12k", 0.1716, 0.3432, 0.0214]], "relaxed_in": "r²SCAN", "starting_structure": "a calculated one from the Alexandria database"}, "values": {"filled_shells": {"Y 4d": {"electrons_per_atom": 2.3, "centre_eV": -2.79, "lower_mark_eV": -6.7, "upper_mark_eV": -0.7}, "Co 3d": {"electrons_per_atom": 8.1, "centre_eV": -2.18, "lower_mark_eV": -3.9, "upper_mark_eV": -1.3}, "Al 3p": {"electrons_per_atom": 2.2, "centre_eV": -4.39, "lower_mark_eV": -8.7, "upper_mark_eV": -1.3}}, "states_at_the_fermi_level_per_eV_per_atom": 0.36, "mean_states_per_eV_per_atom_in_ranges_from_the_fermi_level": {"−1.5 to 0 eV": 0.36, "−0.3 to 0 eV": 0.17, "0 to 0.3 eV": 0.42, "0 to 1.5 eV": 0.49}, "shares_at_the_fermi_level_percent": {"Al 3p": 36, "Co 3d": 25, "Y 4d": 24, "the rest": 15}, "states_at_the_fermi_level_per_eV_per_atom_of_its_element": {"Y 4d": 0.82, "Co 3d": 0.56, "Al 3p": 0.17}}, "ground_state": {"method": "r²SCAN", "program": "our DFT code", "energy_above_hull_meV_per_atom": 0, "magnetic_order": "none"}, "notes_on_the_results": {"notes": ["Within 1.5 eV of the Fermi level the density of states, per eV and atom and averaged over about 0.1 eV, is highest (0.90) at the lower end of that range. Within 1.5 eV of the Fermi level it is lowest (0.081) at −0.25 eV."]}, "run_times": {"this_property": ["Our DFT code, r²SCAN single point with density of states (38 atoms, 100 k-points, 648-point k-mesh for the density of states): 54 s on 16 vCPUs (AMD EPYC)."]}}